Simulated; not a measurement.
{"material": "amorphous SiO₂/largely crystalline HfO₂ with an oxide layer of 75% Sc and 25% Ti", "family": "dipole layers between amorphous silica and largely crystalline hafnia", "design": {"dopant": "Ti", "codopant": "Sc", "share": 75}, "added_cations_1e14_per_cm2": {"Sc": 5.44, "Ti": 1.81}, "method": "Learned potentials made this structure. NEP89 quenched the two films, and PET-MAD relaxed them, and then, with every mass set to 25 u, melted the middle of the stack at 5000 K, held it at 3200 K for 4.5 ps, cooled it to 1400 K in 9 ps and then to 100 K, and relaxed it. r²SCAN at 500 eV (PAW, Γ point, dipole correction) then relaxed it for up to 12 steps, towards 0.12 eV/Å. Atoms tagged 0 stayed where the potentials put them, and those tagged 2 moved as one body. The undoped stacks' and crystalline oxides' values were calculated beforehand in the DFT code, with the same PAW files. A threshold shift is the vacuum step of a blank, which is the same stack with a layer of HfO₂, less this stack's.", "check_against_measurements": "This method missed its check: for six elements, differences between mean shifts were 0.32 V off, where 0.25 was allowed and predicting no change gives 0.44. That supports a large change's direction, and not its size. The other quantities are unchecked. Measured with Sc alone, in other stacks: −0.05 V for a whole film of its oxide, with fixed charge taken out (Adachi et al., ECS Transactions 11(4), 157, 2007). Measured with Ti alone, in other stacks: about +0.25 V for 1 nm of its oxide (Maeng et al., Applied Physics Letters 96, 082905, 2010).", "limits": "There is no silicon channel, gate metal or fixed charge, and the layer was put at the interface by hand. The potentials have no explicit long-range electrostatics. PET-MAD's energies favour large dipoles more than r²SCAN's do, so it probably exaggerates differences between layers. The slab's free faces can set its gap. The melt's height is fixed by an assumed volume for each oxide, which the added thickness mostly repeats.", "note": "This is one small glass. Its step scatters from glass to glass by 0.6 to 1.2 V, depending on the layer, so only the mean of many is a prediction. A state's shares are as the DFT code divides it among the atoms, and another division would give other shares.", "zero_of_the_shifts": "The blank only adds HfO₂ to HfO₂, which should shift nothing, yet its vacuum step lies 0.26 ± 0.05 V from that of the stack with no layer, for an unknown cause. So the zero of these shifts is unsure by about that much, and those from the blank were mostly more negative than the measured ones. This layer's mean shift is negative from the blank and positive from the stack with no layer, so the calculation doesn't show which way it moves a threshold.", "threshold_shift_of_all_cells_V": {"mean": -0.134, "standard_error": 0.06, "cells": 128, "mean_from_the_stack_with_no_layer": 0.131}, "r2SCAN": {"vacuum_step_hafnia_less_silica_eV": -0.819, "slab_gap_eV": 3.12, "highest_filled_state_shares": {"Si": 0.0, "O": 0.95, "Hf": 0.05, "Sc": 0.0, "Ti": 0.0}, "lowest_empty_state_shares": {"Si": 0.01, "O": 0.19, "Hf": 0.01, "Sc": 0.02, "Ti": 0.77}, "threshold_shift_V": -0.725, "largest_force_left_eV_per_angstrom": 0.061, "dopants": {"Sc": {"effective_coordination_number": 4.54, "oxygen_bond_angstrom": 2.056, "share_of_its_oxygens_on_Si": 0.58, "share_of_its_oxygens_on_Hf": 0.42}, "Ti": {"effective_coordination_number": 3.81, "oxygen_bond_angstrom": 1.867, "share_of_its_oxygens_on_Si": 0.5, "share_of_its_oxygens_on_Hf": 0.25}}, "Si_O_Si_bridges": 39, "oxygens_on_one_Si": 17, "O_O_bonds": 0}, "structure_from_the_learned_potentials": {"cell_angstrom": [10.5, 10.5, 29.0], "elements": "Si O Si Si Si O O O O Si O O Si O O O O O Si O O Si O O Si Si O Si O Si O O O O Si O O Si O Si O O O Si Si O Si Si Si O Si O O O Si O O O O O O O O Si O O O O O Si O O Hf O Hf O O O O O O Hf O O O Hf Hf O Hf O O Hf Hf Hf O O Hf O Hf O O Hf Hf Hf O Hf O O O Hf O O Hf Hf Hf O O O O O O Hf O O Hf O O O O O O O O O O Hf O O Hf Hf O O O O O Sc Sc O Ti Ti O Sc O Sc Sc O O O O O Sc O O O O", "tags": "000010011100010000011100110110011101101110000110110000111001101111001000221212122212212122222111211121122122221122122121122111222221111112111111111111111111111111111", "positions_angstrom": [[8.664, 9.329, 6.431], [10.185, 8.838, 6.37], [7.684, 6.596, 6.284], [7.259, 2.282, 8.71], [7.739, 8.385, 11.895], [2.057, 10.131, 6.352], [5.978, 1.662, 7.916], [0.254, 6.062, 12.363], [4.35, 7.218, 15.288], [2.816, 2.415, 9.299], [9.453, 3.037, 5.437], [3.985, 9.291, 7.827], [4.941, 5.082, 6.457], [7.743, 10.017, 11.85], [10.035, 4.465, 7.686], [1.264, 8.725, 8.416], [8.048, 9.364, 7.951], [1.68, 3.224, 8.483], [7.469, 8.053, 8.75], [8.574, 5.651, 13.927], [3.979, 8.219, 10.527], [2.131, 9.501, 12.606], [6.226, 5.941, 5.941], [8.746, 0.332, 5.821], [5.312, 4.455, 9.458], [5.762, 7.162, 16.062], [8.416, 2.32, 7.594], [8.764, 0.43, 10.886], [4.152, 3.304, 9.537], [5.539, 1.998, 6.37], [4.389, 0.881, 6.1], [0.427, 7.142, 14.614], [10.353, 7.373, 10.079], [9.822, 10.002, 10.02], [3.386, 0.126, 7.141], [2.286, 2.001, 10.762], [0.531, 4.867, 10.124], [2.026, 5.938, 6.305], [7.808, 1.316, 9.909], [4.779, 3.857, 13.517], [6.763, 3.695, 9.293], [6.88, 1.986, 5.448], [7.811, 8.13, 5.683], [4.512, 8.522, 9.128], [0.859, 4.606, 8.6], [1.631, 2.32, 13.335], [2.818, 1.836, 12.296], [1.22, 8.806, 6.794], [10.129, 5.967, 10.881], [5.5, 5.435, 10.73], [9.922, 4.499, 6.057], [8.8, 5.603, 5.662], [1.813, 5.718, 7.905], [5.887, 7.891, 8.61], [9.805, 6.667, 13.549], [4.161, 2.728, 12.498], [8.597, 5.506, 11.0], [4.932, 5.23, 8.061], [3.539, 5.602, 5.839], [1.501, 9.168, 11.127], [3.206, 0.239, 12.425], [0.9, 5.006, 5.541], [6.443, 7.52, 12.435], [0.496, 8.847, 9.904], [7.796, 8.054, 10.3], [9.008, 7.953, 12.809], [4.967, 3.49, 6.146], [1.839, 7.519, 6.051], [2.834, 8.11, 13.204], [8.409, 1.913, 6.023], [7.998, 6.759, 7.898], [3.024, 1.074, 8.385], [6.139, 5.285, 22.037], [7.25, 3.536, 21.747], [4.458, 0.077, 19.452], [9.972, 0.033, 21.549], [0.518, 7.028, 18.018], [7.581, 1.786, 23.561], [2.077, 5.505, 15.979], [4.772, 1.783, 23.513], [9.971, 3.528, 21.545], [3.474, 0.033, 23.136], [3.012, 7.042, 18.003], [2.002, 0.032, 21.744], [7.252, 0.038, 21.747], [1.907, 8.738, 18.317], [0.887, 1.782, 22.026], [5.853, 5.374, 19.821], [0.889, 8.783, 22.028], [2.33, 8.784, 23.558], [2.33, 1.785, 23.552], [8.726, 3.533, 23.134], [0.889, 5.282, 22.027], [9.729, 3.555, 19.368], [7.125, 1.768, 15.894], [8.32, 10.354, 17.556], [6.14, 8.787, 22.035], [6.615, 5.735, 15.999], [9.638, 7.022, 19.438], [8.561, 5.185, 19.556], [4.723, 0.036, 21.553], [4.407, 7.019, 19.48], [1.818, 5.348, 18.191], [8.726, 0.035, 23.136], [7.583, 5.284, 23.563], [1.853, 1.754, 18.192], [10.024, 1.784, 23.505], [4.773, 5.284, 23.511], [2.001, 7.033, 21.745], [6.136, 1.786, 22.036], [5.844, 0.094, 17.972], [8.166, 7.07, 17.986], [3.475, 7.032, 23.137], [3.472, 3.533, 23.136], [9.69, 0.036, 19.354], [9.969, 7.032, 21.545], [4.773, 8.782, 23.508], [3.353, 8.78, 19.784], [2.33, 5.283, 23.557], [8.571, 1.837, 19.243], [5.847, 1.816, 19.875], [8.729, 7.033, 23.136], [7.583, 8.789, 23.562], [0.561, 1.723, 19.843], [4.444, 3.526, 19.434], [0.57, 3.574, 17.921], [4.722, 7.033, 21.552], [10.024, 5.281, 23.502], [4.722, 3.533, 21.553], [2.002, 3.535, 21.74], [10.025, 8.778, 23.504], [5.609, 7.154, 17.768], [0.581, 8.841, 19.895], [5.858, 8.731, 19.871], [5.795, 3.555, 17.953], [7.07, 8.803, 18.219], [0.58, 5.273, 19.898], [7.251, 7.036, 21.752], [6.977, 1.891, 17.944], [7.078, 5.302, 18.078], [3.313, 1.843, 19.659], [8.564, 8.873, 19.657], [3.293, 5.224, 19.65], [2.994, 0.007, 18.008], [1.076, 10.098, 13.665], [7.816, 10.477, 15.633], [0.92, 10.376, 15.671], [6.707, 8.554, 15.996], [10.297, 1.68, 13.572], [2.279, 7.189, 15.146], [1.96, 8.652, 16.145], [2.507, 3.486, 15.668], [9.576, 1.35, 11.934], [4.405, 7.071, 12.29], [7.107, 5.417, 12.197], [9.424, 3.027, 14.248], [8.235, 3.798, 17.307], [9.598, 0.439, 14.916], [1.713, 1.662, 16.099], [4.264, 3.466, 14.981], [7.847, 3.953, 15.134], [4.265, 5.349, 13.088], [3.032, 3.503, 17.701], [6.436, 3.922, 13.466], [0.498, 10.444, 17.803]]}, "structure_after_r2SCAN": {"cell_angstrom": [10.5, 10.5, 29.0], "elements": "Si O Si Si Si O O O O Si O O Si O O O O O Si O O Si O O Si Si O Si O Si O O O O Si O O Si O Si O O O Si Si O Si Si Si O Si O O O Si O O O O O O O O Si O O O O O Si O O Hf O Hf O O O O O O Hf O O O Hf Hf O Hf O O Hf Hf Hf O O Hf O Hf O O Hf Hf Hf O Hf O O O Hf O O Hf Hf Hf O O O O O O Hf O O Hf O O O O O O O O O O Hf O O Hf Hf O O O O O Sc Sc O Ti Ti O Sc O Sc Sc O O O O O Sc O O O O", "tags": "000010011100010000011100110110011101101110000110110000111001101111001000221212122212212122222111211121122122221122122121122111222221111112111111111111111111111111111", "positions_angstrom": [[8.664, 9.329, 6.431], [10.185, 8.838, 6.37], [7.684, 6.596, 6.284], [7.259, 2.282, 8.71], [7.686, 8.511, 11.866], [2.057, 10.131, 6.352], [5.978, 1.662, 7.916], [0.219, 6.112, 12.4], [4.315, 7.517, 14.706], [2.83, 2.422, 9.268], [9.453, 3.037, 5.437], [3.985, 9.291, 7.827], [4.941, 5.082, 6.457], [7.752, 10.137, 11.855], [10.035, 4.465, 7.686], [1.264, 8.725, 8.416], [8.048, 9.364, 7.951], [1.68, 3.224, 8.483], [7.469, 8.053, 8.75], [8.471, 5.797, 13.839], [4.05, 8.302, 10.574], [1.986, 9.743, 12.495], [6.226, 5.941, 5.941], [8.746, 0.332, 5.821], [5.333, 4.434, 9.421], [5.642, 7.435, 15.629], [8.416, 2.32, 7.594], [8.762, 0.506, 10.85], [4.179, 3.28, 9.495], [5.539, 1.998, 6.37], [4.389, 0.881, 6.1], [0.181, 7.448, 14.569], [10.395, 7.444, 10.134], [9.791, 10.048, 9.998], [3.386, 0.126, 7.141], [2.265, 2.007, 10.709], [0.564, 4.921, 10.126], [2.026, 5.938, 6.305], [7.737, 1.293, 9.882], [4.689, 4.03, 13.335], [6.794, 3.712, 9.236], [6.88, 1.986, 5.448], [7.811, 8.13, 5.683], [4.512, 8.522, 9.128], [0.859, 4.606, 8.6], [1.661, 2.628, 13.186], [2.833, 1.98, 12.225], [1.22, 8.806, 6.794], [10.152, 6.017, 10.884], [5.561, 5.413, 10.655], [9.922, 4.499, 6.057], [8.8, 5.603, 5.662], [1.813, 5.718, 7.905], [5.887, 7.891, 8.61], [9.69, 6.792, 13.478], [4.2, 2.836, 12.318], [8.618, 5.579, 10.931], [4.932, 5.23, 8.061], [3.539, 5.602, 5.839], [1.557, 9.388, 10.974], [3.168, 0.387, 12.496], [0.9, 5.006, 5.541], [6.399, 7.669, 12.419], [0.487, 8.919, 9.872], [7.78, 8.125, 10.294], [8.984, 8.062, 12.696], [4.967, 3.49, 6.146], [1.839, 7.519, 6.051], [2.495, 8.307, 13.143], [8.409, 1.913, 6.023], [7.998, 6.759, 7.898], [3.024, 1.074, 8.385], [5.723, 5.59, 21.578], [6.834, 3.84, 21.287], [4.091, 0.369, 18.994], [9.556, 0.338, 21.09], [0.206, 7.318, 17.565], [7.165, 2.091, 23.101], [1.844, 5.684, 15.559], [4.356, 2.088, 23.053], [9.555, 3.833, 21.086], [3.058, 0.337, 22.676], [2.699, 7.323, 17.446], [1.586, 0.337, 21.284], [6.836, 0.342, 21.288], [1.557, 9.014, 17.917], [0.471, 2.087, 21.567], [5.466, 5.697, 19.37], [0.473, 9.088, 21.569], [1.914, 9.088, 23.099], [1.913, 2.09, 23.093], [8.31, 3.838, 22.674], [0.472, 5.586, 21.568], [9.34, 3.867, 18.899], [6.917, 2.129, 15.51], [7.972, 10.695, 17.156], [5.723, 9.092, 21.576], [6.416, 5.989, 15.637], [9.304, 7.329, 18.993], [8.189, 5.513, 19.194], [4.307, 0.34, 21.093], [4.055, 7.312, 18.992], [1.474, 5.599, 17.729], [8.31, 0.34, 22.676], [7.167, 5.589, 23.104], [1.49, 2.061, 17.784], [9.608, 2.088, 23.046], [4.357, 5.589, 23.052], [1.585, 7.338, 21.286], [5.72, 2.091, 21.577], [5.486, 0.389, 17.505], [7.837, 7.371, 17.578], [3.059, 7.337, 22.678], [3.056, 3.838, 22.676], [9.308, 0.339, 18.938], [9.553, 7.336, 21.086], [4.356, 9.087, 23.049], [2.978, 9.04, 19.339], [1.914, 5.587, 23.098], [8.185, 2.12, 18.895], [5.454, 2.097, 19.413], [8.312, 7.338, 22.677], [7.166, 9.094, 23.103], [0.176, 2.031, 19.385], [4.07, 3.809, 18.963], [0.229, 3.87, 17.475], [4.305, 7.338, 21.093], [9.608, 5.586, 23.043], [4.305, 3.838, 21.094], [1.586, 3.839, 21.281], [9.608, 9.083, 23.045], [5.303, 7.475, 17.291], [0.19, 9.112, 19.457], [5.471, 9.036, 19.402], [5.49, 3.853, 17.536], [6.743, 9.119, 17.797], [0.202, 5.57, 19.425], [6.835, 7.341, 21.293], [6.641, 2.157, 17.568], [6.75, 5.594, 17.719], [2.938, 2.134, 19.25], [8.183, 9.183, 19.241], [2.928, 5.53, 19.17], [2.626, 0.313, 17.593], [0.829, 10.441, 13.362], [7.514, 10.803, 15.198], [0.569, 10.591, 15.388], [6.536, 8.842, 15.567], [10.262, 1.938, 13.384], [2.009, 7.462, 14.946], [1.781, 9.027, 15.795], [2.22, 3.68, 15.163], [9.557, 1.583, 11.745], [4.307, 7.364, 12.579], [7.034, 5.569, 12.026], [9.404, 3.281, 14.064], [7.987, 4.062, 17.062], [9.311, 0.689, 14.57], [1.285, 1.92, 15.688], [4.077, 3.627, 14.758], [7.728, 4.114, 14.913], [4.123, 5.488, 12.87], [2.694, 3.739, 17.28], [6.336, 4.11, 13.312], [0.137, 10.681, 17.412]]}, "run_times": ["melt and quench of 2 cells with the learned potential PET-MAD, 64 runs (165 atoms): 2,443 to 5,454 s each on 4 vCPUs (AMD EPYC, Intel Xeon).", "r²SCAN relaxation, 128 runs (165 atoms): 82 to 1,142 s each on 16 vCPUs (AMD EPYC, Intel Xeon).", "HSE06 single point, 4 runs (165 atoms): 401 to 666 s each on 16 vCPUs (AMD EPYC)."]}